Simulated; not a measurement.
{"material": "GaN with Sc on 33.3% of the cation sites, as a (0001) film at 0% biaxial strain", "wanted": "its permittivity, stiffness and piezoelectric constants", "series": ["GaN with n Sc on cation sites, in a cell of 48 formula units, as a film at 0% strain: the number n changes", "GaN with 16 X on cation sites, in a cell of 48 formula units, as a film at 0% strain: the element X changes", "GaN with 16 Sc on cation sites, in a cell of 48 formula units, as a film: the strain changes"], "method": "Plane-wave PAW DFT in our DFT code, at 0 K, in a neutral periodic cell of 48 formula units, Ga32Sc16N48, with a smooth cutoff centred at 570 eV (510 in HSE06). Structures were searched with the learned potential PET-MAD, and relaxed on the forces of r²SCAN+rVV10. The cations are in one fixed quasi-random arrangement. The film is a bulk cell with no surfaces, whose plane is held at this strain from the same composition's stress-free wurtzite phase (positive is tensile). Its height is free. Values in r²SCAN, PBEsol and LDA are each relaxed again in that functional, on its own lattice. Gaps are between the last filled and the first empty level on four k-points that include Γ, after a search for lower electronic states, and HSE06's are on the r²SCAN+rVV10 structures. Optical permittivities and Born charges are by perturbation theory, on k-points that our DFT code refines. The ions' harmonic response, the stiffness and the Berry phases are by finite differences on a shifted 2×2×2 k-mesh.", "definitions": "Permittivities are relative and at fixed strain, stiffnesses are at fixed field, and piezoelectric constants are the proper ones. All are those of one domain, with no part from moving walls, hopping defects or a change of phase. Axis 3 is c, from a cation to the anion that it bonds along c, and the tensors are averaged about it. d33f = e33/C33 and e31f = e31 − e33·C13/C33 are a clamped film's, kt² = e33²/(e33² + ε₀·ε33·C33), and the sound speed is the longitudinal one at open circuit. Stiffnesses are the slopes of the stress in the strained state, and C13 is that of σ3. The effective polar frequency is that at which one vibration with all the Born charges' strength would give the ions' part of the permittivity. The shifts are means along axis 3, for a field or a strain along it, and linearity is tested only there. Coordinations are Hoppe's effective ones.", "known_errors": ["Mean errors of r²SCAN+rVV10 against measurements at room temperature, with marks that were set beforehand: undoped wurtzites' stiffness, 5% on 15 values (mark 10%); undoped wurtzites' piezoelectric constants, 17% on 6 values (mark 20%); undoped wurtzites' static permittivity, 8% on 5 values (mark 15%); d33 in wurtzite alloys other than AlScN, 57% on 4 values (mark 30%), which misses; their gain in d33, 37% on 6 changes with doping (mark 50%); wurtzites' optical permittivity, 12% on 11 values (mark 10%) and 37% on 5 changes with doping (mark 50%), which misses.", "For GaN alone, the sizes were off by these amounts: static permittivity +0 to +1% (2 values); stiffness −2 to +5% (5 values); optical permittivity +1% (1 value).", "Most alloys' measured values are films' or resonators', and laboratories differ by up to about half, so that error may not all be the method's. Strained films, GaN's piezoelectric constants and hosts other than AlN, GaN and ZnO weren't checked against measurements.", "Against denser k-meshes, in three alloys, the semilocal permittivities, stiffnesses and e33 moved by 0.2% at most, and the shears' e by under 2%.", "In 8 polar cells VASP, along our DFT code's patterns of shifts, differed on average by 12.6% in the ions' part of ε33, 1.2% in e33 and 0.3% in C33.", "In 12 nitride alloys, the standard deviation between two or three quasi-random arrangements was 0 to 8% in e33, 1 to 12% in d33f and 0 to 5% in ε33."], "phases": {"wurtzite": {"static_permittivity_33": {"r²SCAN+rVV10": 13.15, "r²SCAN": 13.19, "PBEsol": 13.89, "LDA": 13.53}, "static_permittivity_11": {"r²SCAN+rVV10": 10.64, "r²SCAN": 10.71, "PBEsol": 11.26, "LDA": 10.95}, "optical_permittivity_33": {"r²SCAN+rVV10": 5.92, "r²SCAN": 5.91, "PBEsol": 6.46, "LDA": 6.36}, "optical_permittivity_11": {"r²SCAN+rVV10": 5.75, "r²SCAN": 5.73, "PBEsol": 6.23, "LDA": 6.15}, "e33_C_per_m2": {"r²SCAN+rVV10": 1.75, "r²SCAN": 1.64, "PBEsol": 1.71, "LDA": 1.83}, "e31_C_per_m2": {"r²SCAN+rVV10": -0.56, "r²SCAN": -0.52, "PBEsol": -0.54, "LDA": -0.58}, "e15_C_per_m2": {"r²SCAN+rVV10": -0.26, "r²SCAN": -0.24, "PBEsol": -0.25, "LDA": -0.28}, "d33f_pm_per_V": {"r²SCAN+rVV10": 7.49, "r²SCAN": 6.95, "PBEsol": 7.68, "LDA": 7.9}, "e31f_C_per_m2": {"r²SCAN+rVV10": -1.5, "r²SCAN": -1.36, "PBEsol": -1.46, "LDA": -1.62}, "thickness_coupling_kt2_percent": {"r²SCAN+rVV10": 10.1, "r²SCAN": 8.9, "PBEsol": 9.6, "LDA": 10.8}, "C33_GPa": {"r²SCAN+rVV10": 234, "r²SCAN": 236, "PBEsol": 222, "LDA": 232}, "C11_GPa": {"r²SCAN+rVV10": 287, "r²SCAN": 285, "PBEsol": 273, "LDA": 289}, "C12_GPa": {"r²SCAN+rVV10": 143, "r²SCAN": 138, "PBEsol": 137, "LDA": 148}, "C13_GPa": {"r²SCAN+rVV10": 125, "r²SCAN": 121, "PBEsol": 120, "LDA": 131}, "C44_GPa": {"r²SCAN+rVV10": 78, "r²SCAN": 78, "PBEsol": 73, "LDA": 76}, "sound_speed_along_c_km_per_s": {"r²SCAN+rVV10": 7.12, "r²SCAN": 7.13, "PBEsol": 6.93, "LDA": 7.02}, "gap_eV": {"r²SCAN+rVV10": 2.93, "r²SCAN": 2.94, "PBEsol": 2.49, "LDA": 2.68, "HSE06": 3.74}, "lattice_constants_A": {"r²SCAN+rVV10": [3.299, 5.19], "r²SCAN": [3.304, 5.207], "PBEsol": [3.299, 5.192], "LDA": [3.27, 5.141]}, "what_explains_them_in_r²SCAN+rVV10": {"c_over_a": 1.573, "mean_u": 0.3864, "least_and_most_buckling_of_a_column_A": [0.46, 0.65], "volume_per_cation_site_A3": 24.46, "density_g_per_cm3": 5.124, "by_element": {"Ga": {"coordination": 4.0, "bond_A": 1.959, "bader_charge_e": 1.64, "born_charge_11_33_e": [2.71, 2.81], "shift_against_N_pm_per_MV_per_cm": 0.28, "shift_against_N_pm_per_percent_of_strain": 0.85}, "Sc": {"coordination": 4.0, "bond_A": 2.077, "bader_charge_e": 1.89, "born_charge_11_33_e": [3.03, 3.29], "shift_against_N_pm_per_MV_per_cm": 0.42, "shift_against_N_pm_per_percent_of_strain": 2.25}, "N": {"coordination": 3.9, "bond_A": 1.991, "bader_charge_e": -1.73, "born_charge_11_33_e": [-2.82, -2.97]}}, "mean_stress_in_the_plane_GPa": 0.0, "effective_polar_frequency_11_33_per_cm": [540, 468], "ions'_part_of_the_permittivity_33": {"linear": 7.23, "between fields of ±1 MV/cm": 7.23}, "with_the_ions_clamped": {"e33_C_per_m2": -0.88, "C33_GPa": 359}, "ions'_part_of_e33_C_per_m2": {"linear": 2.63, "between strains of ±0.5%": 2.63}}}}, "changes": {"from": "GaN with Sc on 33.3% of the cation sites, stress-free", "the wurtzite phase's static permittivity along c": {"r²SCAN+rVV10": 0.0, "r²SCAN": 0.0, "PBEsol": 0.0, "LDA": 0.0, "methods_agree_on_the_sign": "too close to tell"}, "the wurtzite phase's e33, in C/m²": {"r²SCAN+rVV10": 0.0, "r²SCAN": 0.0, "PBEsol": 0.0, "LDA": 0.01, "methods_agree_on_the_sign": "too close to tell"}, "the wurtzite phase's d33 with its plane clamped, in pm/V": {"r²SCAN+rVV10": 0.01, "r²SCAN": 0.01, "PBEsol": -0.01, "LDA": 0.03, "methods_agree_on_the_sign": "too close to tell"}, "the wurtzite phase's thickness coupling kt², in %": {"r²SCAN+rVV10": 0.0, "r²SCAN": 0.0, "PBEsol": 0.0, "LDA": 0.1, "methods_agree_on_the_sign": "too close to tell"}, "the wurtzite phase's C33, in GPa": {"r²SCAN+rVV10": 0, "r²SCAN": 0, "PBEsol": 0, "LDA": 0, "methods_agree_on_the_sign": "too close to tell"}}, "r²SCAN+rVV10_structure_of_the_wurtzite_phase": {"cell_A": [[9.897, 0.0, 0.0], [0.0, 11.429, 0.0], [0.0, 0.0, 10.38]], "fractional_positions": {"Ga": "0.9988 0.0081 0.0000; 0.1670 0.2450 0.0002; 0.9982 0.1615 0.2513; 0.9945 0.0052 0.5026; 0.1564 0.2533 0.5017; 0.9957 0.1695 0.7517; 0.1647 0.4145 0.7531; 0.9944 0.6693 0.2555; 0.1588 0.9218 0.2543; 0.9932 0.4963 0.5070; 0.9966 0.6683 0.7466; 0.1614 0.9202 0.7501; 0.3330 0.1680 0.2591; 0.5054 0.4095 0.2571; 0.5084 0.2485 0.5015; 0.3381 0.4969 0.0061; 0.5014 0.7478 0.9988; 0.5080 0.9189 0.2555; 0.5098 0.7500 0.5042; 0.5034 0.9136 0.7476; 0.8328 0.2474 0.0003; 0.6690 0.1620 0.2559; 0.6723 0.9981 0.5036; 0.8325 0.2489 0.5033; 0.6729 0.1649 0.7491; 0.8321 0.4144 0.7515; 0.6613 0.4986 0.9995; 0.8360 0.9194 0.2552; 0.6752 0.5012 0.5043; 0.8306 0.7507 0.5043; 0.6723 0.6684 0.7515; 0.8381 0.9205 0.7482", "Sc": "0.1619 0.4114 0.2419; 0.9976 0.4973 0.9871; 0.1603 0.7545 0.0005; 0.1591 0.7525 0.4947; 0.3321 0.9994 0.0054; 0.5008 0.2532 0.0014; 0.3357 0.9991 0.4861; 0.3298 0.1641 0.7389; 0.5050 0.4178 0.7427; 0.3371 0.6708 0.2434; 0.3323 0.4961 0.4908; 0.3335 0.6677 0.7502; 0.6692 0.0001 0.9959; 0.8312 0.4129 0.2481; 0.8333 0.7542 0.9941; 0.6688 0.6681 0.2485", "N": "0.9975 0.0012 0.1898; 0.1654 0.2349 0.1893; 0.9954 0.1674 0.4405; 0.1509 0.4142 0.4411; 0.9994 0.0060 0.6904; 0.1523 0.2547 0.6894; 0.9992 0.1717 0.9405; 0.1780 0.4097 0.9461; 0.9961 0.5103 0.1859; 0.1569 0.7568 0.2047; 0.9856 0.6586 0.4449; 0.1518 0.9255 0.4401; 0.9986 0.4996 0.7001; 0.1575 0.7555 0.6976; 0.9981 0.6667 0.9321; 0.1572 0.9264 0.9386; 0.3353 0.0002 0.2136; 0.5017 0.2444 0.2040; 0.3315 0.1809 0.4505; 0.5158 0.4123 0.4477; 0.3335 0.9873 0.6891; 0.5113 0.2431 0.6899; 0.3291 0.1680 0.9391; 0.4985 0.4239 0.9414; 0.3433 0.4915 0.1999; 0.5047 0.7628 0.1857; 0.3427 0.6736 0.4461; 0.5164 0.9112 0.4427; 0.3236 0.4955 0.6896; 0.5125 0.7509 0.6915; 0.3357 0.6621 0.9562; 0.4990 0.9074 0.9352; 0.6700 0.0003 0.1980; 0.8335 0.2382 0.1890; 0.6703 0.1628 0.4447; 0.8329 0.4129 0.4493; 0.6699 0.9994 0.6936; 0.8333 0.2502 0.6915; 0.6729 0.1705 0.9359; 0.8200 0.4098 0.9412; 0.6578 0.4946 0.1876; 0.8405 0.7586 0.1942; 0.6702 0.6650 0.4485; 0.8354 0.9165 0.4451; 0.6803 0.5073 0.6913; 0.8343 0.7545 0.6947; 0.6605 0.6614 0.9415; 0.8442 0.9254 0.9343"}}, "run_times": ["one phase's search with PET-MAD, and its r²SCAN+rVV10 relaxations in our DFT code (96 atoms): 135 s on 4 vCPUs (AMD EPYC).", "one phase's search with PET-MAD, and its r²SCAN+rVV10 relaxations in our DFT code (96 atoms): 121 s on 8 vCPUs (AMD EPYC).", "one phase's r²SCAN+rVV10 relaxations in our DFT code as a clamped film, with starts and steps from PET-MAD (96 atoms): 144 s on 8 vCPUs (AMD EPYC).", "r²SCAN+rVV10 relaxations and responses to fields and strains, for 1 phase, in our DFT code (96 atoms): 129 s on one H200.", "the phases relaxed again in r²SCAN, in our DFT code, with steps from PET-MAD (96 atoms): 164 s on 8 vCPUs (AMD EPYC).", "r²SCAN relaxations and responses to fields and strains, for 1 phase, in our DFT code (96 atoms): 69 s on one H200.", "the phases relaxed again in PBEsol, in our DFT code, with steps from PET-MAD (96 atoms): 75 s on 8 vCPUs (AMD EPYC).", "PBEsol relaxations and responses to fields and strains, for 1 phase, in our DFT code (96 atoms): 72 s on one H200.", "the phases relaxed again in LDA, in our DFT code, with steps from PET-MAD (96 atoms): 87 s on 8 vCPUs (AMD EPYC).", "LDA relaxations and responses to fields and strains, for 1 phase, in our DFT code (96 atoms): 54 s on one H200.", "HSE06 single points in our DFT code, with a search for lower electronic states (96 atoms): 15 s on one H200."]}